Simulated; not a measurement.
{"formula": "Cd2SnO4", "space_group": "Pbam", "property": "relaxed structure and ground state", "method": {"name": "PBE+D3", "program": "dft", "in_general": "The crystal is relaxed with density functional theory in a plane-wave PAW code, using PBE+D3, with spin. That is PBE, a GGA functional, with the D3(BJ) correction for dispersion forces. DFT starts from a learned potential's guess (PET-MAD or PET-OMat) where that lies near the starting structure, and from the starting structure too where the guess goes far. A few collinear magnetic orders are tried wherever a moment survives, and the relaxation keeps the starting symmetry unless such an order lowers it. All this is at 0 K, for perfectly ordered crystals, without zero-point energy, spin–orbit coupling or a Hubbard U."}, "values": {"volume_Å3_per_atom": 12.91, "density_g_per_cm3": 7.49, "formation_energy_eV_per_atom": -1.38, "band_gap_eV": 0.5, "least_direct_gap_eV": 0.52, "magnetic_order": "none"}, "structure": {"cell": {"a": 5.616, "b": 9.999, "c": 3.219}, "sites": [["Cd", "4g", 0.0598, 0.3238, 0], ["Sn", "2b", 0, 0, 0.5], ["O", "4g", 0.2362, 0.0396, 0], ["O", "4h", 0.1352, 0.8073, 0.5]], "relaxed_in": "PBE+D3", "starting_structure": "a measured one from the Crystallography Open Database", "before_relaxation": {"space_group": "Pbam", "cell": {"a": 5.546, "b": 9.888, "c": 3.193}, "sites": [["Cd", "4g", 0.058, 0.32, 0], ["Sn", "2b", 0, 0, 0.5], ["O", "4g", 0.21, 0.05, 0], ["O", "4h", 0.13, 0.81, 0.5]]}}, "measured": ["Measured at an unlisted temperature: a = 5.546 Å, b = 9.888 Å and c = 3.193 Å (Trömel, Zeitschrift für anorganische und allgemeine Chemie 371, 237, 1969; COD 1522049). The relaxed volume is 3.2% larger. In the measured cell, the relaxed fractional coordinates put every atom within 0.18 Å of its measured place."], "notes_on_the_results": {"notes": ["Relaxed Cd₂SnO₄: space group Pbam, 14 atoms in the primitive cell, 12.91 Å³ per atom, 7.49 g/cm³", "Neighbours: Cd has 6 O at 2.27 to 2.44 Å [CdO₆ trigonal prism]. Sn has 6 O (2 at 2.07 and 4 at 2.12 Å) [SnO₆ octahedron, angles 81 to 99°]. O1 has 2 Sn at 2.12 Å and 2 Cd at 2.27 and 2.44 Å. O2 has 1 Sn at 2.07 Å and 4 Cd (2 at 2.35 and 2 at 2.36 Å). The shortest Cd–Cd distance is 3.17 Å, Sn–Sn 3.22 Å and Cd–Sn 3.44 Å.", "DFT ends in this structure both from the starting structure and from a learned potential's guess.", "Formation energy: −1.380 eV per atom, from hcp Cd (space group P6_3/mmc), white Sn (space group I4_1/amd; PBE+D3 puts this form 49 meV per atom lower than grey Sn) and O₂ molecules.", "Magnetism: no moments survive from a start with parallel spins.", "Band gap (PBE+D3): 0.50 eV, indirect, from the zone-boundary point k = (0, 0, 0.5) to Γ. The least direct gap is 0.52 eV, at Γ. Here k is in the reciprocal axes of the conventional cell."]}, "run_times": {"this_calculation": ["PBE+D3 single point, 5 runs (14 atoms): from 19 s (240 k-points) to 27 s (60 k-points, spin-polarised) on 4 vCPUs, summing to 1.9 min.", "PBE+D3 relaxation, 2 runs (14 atoms, 5 steps): 20 s (60 k-points) and 28 s (112 k-points) on 4 vCPUs (Intel Xeon).", "PBE+D3 single point with band energies (14 atoms, 112 k-points, bands at 147 k-points): 13 s on 16 vCPUs (AMD EPYC).", "PBE+D3 single point with band energies, 2 runs (14 atoms, 112 k-points): 13 s (bands at 18 k-points) and 13 s (bands at 10 k-points) on 4 vCPUs (Intel Xeon).", "s-dftd3, D3 dispersion energies at several volumes (14 atoms): 1 s on 4 vCPUs (Intel Xeon).", "Together these used 16 vCPU-minutes."]}}